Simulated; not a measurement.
{"material": "amorphous SiO₂/largely crystalline HfO₂ with an oxide layer of Pm, at 10.9×10¹⁴ cations/cm²", "family": "thinner and thicker dipole layers between amorphous silica and largely crystalline hafnia", "design": {"dopant": "Pm", "codopant": null, "share": 50, "cations": 12}, "added_cations_1e14_per_cm2": {"Pm": 10.88}, "method": "Learned potentials made this structure. NEP89 quenched the two films, and PET-MAD relaxed them, and then, with every mass set to 25 u, melted the middle of the stack at 5000 K, held it at 3200 K for 4.5 ps, cooled it to 1400 K in 9 ps and then to 100 K, and relaxed it. r²SCAN in our DFT code at 500 eV (PAW, Γ point, dipole correction) then relaxed it for up to 12 steps, towards 0.12 eV/Å. Atoms tagged 0 stayed where the potentials put them, and those tagged 2 moved as one body. The undoped stacks' and crystalline oxides' values were calculated beforehand in our DFT code, with the same PAW files. A threshold shift is the vacuum step of a blank, which is the same stack with a layer of HfO₂, less this stack's. The learned potential is poor for open 4f shells, so it melted La in place of Pm, and only the DFT relaxation tells the two apart. There Pm is trivalent, with its 4f electrons held in the core, so their levels are left out of the gap. The blank's layer has as many cations as this one. What HSE06 adds to the blank is taken from a blank with eight. No cell was tested for whether bonds still join the silica to the hafnia.", "check_against_measurements": "At this dose the method failed its check. With La, Al and Y, mean shifts from the blank were 0.37 V off, where predicting no shift gives 0.29, though the three came out in the measured order. From the stack with no layer, which wasn't the check's zero, they were 0.20 V off. The measured values were interpolated or scaled from other doses, and the other elements and quantities are unchecked at this one. No measured shift was compared for Pm.", "limits": "There is no silicon channel, gate metal or fixed charge, and the layer was put at the interface by hand. The potentials have no explicit long-range electrostatics. PET-MAD's energies favour large dipoles more than r²SCAN's do, so it probably exaggerates differences between layers. The slab's free faces can set its gap. The melt's height is fixed by an assumed volume for each oxide, which the added thickness mostly repeats.", "note": "This is one small glass. Its step scatters from glass to glass by 0.6 to 1.2 V, depending on the layer, so only the mean of many is a prediction. A state's shares are as our DFT code divides it among the atoms, and another division would give other shares.", "caution": "Some of these results are doubtful; see the notes after them.", "zero_of_the_shifts": "The blank only adds HfO₂ to HfO₂, which should shift nothing, yet its vacuum step lies 0.41 ± 0.05 V from that of the stack with no layer, for an unknown cause. So the zero of these shifts is unsure by about that much, and those from the blank were mostly more negative than the measured ones.", "threshold_shift_of_all_cells_V": {"mean": -0.833, "standard_error": 0.078, "cells": 128, "mean_from_the_stack_with_no_layer": -0.423}, "r2SCAN": {"vacuum_step_hafnia_less_silica_eV": 0.469, "slab_gap_eV": 3.193, "highest_filled_state_shares": {"Si": 0.0, "O": 0.95, "Hf": 0.03, "Pm": 0.02}, "lowest_empty_state_shares": {"Si": 0.2, "O": 0.69, "Hf": 0.0, "Pm": 0.11}, "threshold_shift_V": -2.195, "largest_force_left_eV_per_angstrom": 0.205, "dopants": {"Pm": {"effective_coordination_number": 5.55, "oxygen_bond_angstrom": 2.378, "share_of_its_oxygens_on_Si": 0.4, "share_of_its_oxygens_on_Hf": 0.52}}, "Si_O_Si_bridges": 40, "oxygens_on_one_Si": 16, "O_O_bonds": 0}, "structure_from_the_learned_potentials": {"cell_angstrom": [10.5, 10.5, 31.0], "elements": "Si Si O O O O Si Si O Si Si Si O O Si O O O O O Si Si Si O Si Si O O Si Si O Si O O O O O Si Si O O O O O O O O O O O Si O Si O O O Si O O O Si O O O O O O O O Si Si O O O O O O O O Hf Hf O Hf Hf O O Hf O O Hf Hf O O O Hf O O O O O O O Hf O O Hf Hf Hf Hf O O Hf Hf O O O Hf Hf O O O O O O Hf O O Hf Hf O O O O Hf O O Hf O O O Hf O Hf O Pm O O O O O Pm O Pm O O O Pm O Pm O Pm Pm O Pm Pm O O O O Pm Pm Pm O O", "tags": "010100010111011111010101011000001110111100011011101101011010000110011010122222112222222112211212121211111112222112212221112122121212211111221111111111111111111111111111111111", "positions_angstrom": [[0.085, 1.847, 6.349], [1.042, 8.162, 9.426], [5.733, 1.923, 9.012], [1.986, 3.828, 11.89], [9.48, 2.924, 5.718], [9.494, 8.159, 6.289], [8.336, 3.964, 6.345], [3.671, 7.504, 14.06], [6.788, 7.422, 6.059], [3.476, 4.049, 11.28], [6.974, 1.754, 9.976], [4.365, 2.147, 13.351], [6.843, 3.628, 5.77], [3.795, 5.58, 10.956], [4.575, 6.98, 11.195], [9.863, 5.416, 15.229], [4.992, 0.78, 12.673], [6.089, 6.64, 11.648], [8.656, 5.58, 6.24], [6.37, 9.031, 12.526], [0.212, 9.227, 6.64], [8.517, 4.129, 11.128], [4.4, 2.756, 8.616], [0.358, 6.078, 18.342], [8.275, 7.118, 6.721], [8.748, 6.945, 9.779], [1.115, 9.029, 10.792], [4.267, 8.167, 5.278], [3.259, 9.254, 6.028], [3.869, 7.798, 8.396], [1.657, 8.867, 5.917], [5.261, 3.991, 6.031], [8.842, 4.303, 12.644], [8.251, 5.52, 10.305], [2.033, 7.4, 14.128], [4.216, 2.88, 5.406], [3.806, 7.784, 12.365], [6.438, 0.113, 12.316], [10.233, 9.651, 15.041], [3.582, 3.219, 9.904], [1.594, 2.156, 5.8], [10.28, 0.24, 6.153], [2.362, 7.375, 8.824], [4.656, 7.858, 9.821], [4.532, 6.288, 14.578], [8.092, 7.309, 8.341], [8.428, 1.418, 9.284], [2.749, 1.84, 13.431], [0.607, 1.436, 12.174], [3.715, 9.208, 7.598], [0.108, 4.016, 15.529], [8.292, 8.019, 10.98], [5.203, 6.975, 5.957], [7.229, 3.09, 10.861], [8.313, 3.641, 7.925], [7.98, 7.185, 13.52], [7.193, 7.661, 12.244], [0.012, 2.103, 7.95], [10.369, 7.022, 9.668], [4.516, 6.73, 7.396], [3.172, 1.799, 6.077], [5.078, 5.465, 5.331], [3.427, 1.845, 7.688], [9.496, 3.024, 16.118], [9.735, 3.453, 10.193], [3.462, 0.288, 5.52], [4.916, 3.97, 7.643], [4.996, 2.333, 14.78], [6.713, 0.346, 10.725], [9.313, 2.744, 8.819], [1.384, 2.659, 12.876], [0.502, 9.185, 8.258], [5.731, 10.038, 20.944], [4.454, 4.317, 23.91], [1.978, 2.562, 25.667], [4.787, 6.067, 25.721], [10.037, 2.559, 25.722], [1.978, 6.064, 25.668], [3.13, 4.278, 19.94], [1.572, 4.404, 18.432], [3.344, 9.564, 24.194], [7.227, 9.565, 25.666], [5.932, 7.813, 25.296], [0.68, 4.309, 25.297], [4.454, 0.815, 23.91], [1.927, 7.814, 23.709], [0.68, 7.81, 25.296], [4.926, 7.804, 19.64], [8.232, 1.154, 19.782], [0.683, 0.81, 25.297], [8.595, 9.562, 24.194], [0.467, 4.587, 20.417], [8.405, 4.142, 20.035], [9.707, 0.811, 23.909], [4.318, 2.437, 19.52], [7.177, 7.81, 23.709], [8.256, 5.787, 18.023], [1.978, 9.562, 25.667], [0.09, 7.423, 20.789], [7.228, 6.065, 25.669], [5.119, 0.776, 18.673], [3.206, 9.552, 21.969], [7.1, 4.282, 21.592], [5.511, 6.216, 17.361], [7.006, 1.515, 16.598], [1.893, 7.914, 21.578], [2.031, 4.186, 21.656], [3.343, 6.066, 24.195], [5.93, 0.813, 25.297], [4.786, 9.563, 25.721], [7.225, 2.562, 25.666], [4.047, 9.646, 19.661], [9.814, 9.309, 20.453], [10.038, 6.06, 25.719], [1.927, 4.313, 23.711], [9.185, 0.254, 15.498], [8.594, 2.56, 24.195], [8.594, 6.061, 24.194], [4.784, 2.566, 25.722], [8.354, 9.724, 21.921], [3.195, 2.531, 22.053], [0.661, 9.553, 21.98], [9.704, 4.309, 23.91], [8.37, 2.551, 22.087], [3.344, 2.565, 24.194], [7.177, 0.812, 23.71], [2.973, 5.862, 17.87], [5.929, 4.314, 25.298], [9.821, 2.591, 20.445], [7.174, 4.314, 23.711], [8.282, 5.956, 21.95], [1.927, 0.815, 23.709], [9.705, 7.812, 23.907], [9.344, 6.089, 19.711], [9.961, 8.163, 15.644], [2.802, 6.092, 22.042], [7.082, 0.894, 21.431], [5.788, 5.528, 20.797], [4.456, 7.815, 23.908], [10.037, 9.56, 25.721], [1.765, 0.78, 21.651], [2.336, 8.431, 19.712], [4.653, 5.876, 19.07], [5.918, 2.582, 20.973], [4.964, 0.055, 16.331], [10.302, 9.371, 13.359], [1.462, 4.217, 16.356], [5.318, 3.85, 18.439], [3.971, 9.027, 14.576], [6.796, 4.371, 15.767], [7.628, 3.522, 17.837], [3.22, 9.718, 17.68], [7.803, 2.518, 14.636], [0.687, 2.548, 21.909], [0.614, 3.376, 14.063], [0.121, 2.843, 18.572], [1.502, 7.877, 17.432], [0.257, 0.742, 20.207], [6.626, 7.824, 21.344], [2.926, 2.684, 17.917], [8.151, 10.237, 17.586], [7.387, 6.743, 16.128], [2.874, 0.895, 19.954], [2.208, 9.818, 13.176], [4.421, 4.492, 16.135], [1.268, 10.147, 15.372], [7.762, 0.73, 12.961], [10.371, 9.443, 18.385], [8.345, 7.978, 19.736], [1.362, 0.915, 17.91], [10.292, 6.701, 13.567], [9.602, 10.427, 11.413], [6.589, 9.008, 16.602], [4.53, 3.421, 12.354]]}, "structure_after_r2SCAN": {"cell_angstrom": [10.5, 10.5, 31.0], "elements": "Si Si O O O O Si Si O Si Si Si O O Si O O O O O Si Si Si O Si Si O O Si Si O Si O O O O O Si Si O O O O O O O O O O O Si O Si O O O Si O O O Si O O O O O O O O Si Si O O O O O O O O Hf Hf O Hf Hf O O Hf O O Hf Hf O O O Hf O O O O O O O Hf O O Hf Hf Hf Hf O O Hf Hf O O O Hf Hf O O O O O O Hf O O Hf Hf O O O O Hf O O Hf O O O Hf O Hf O Pm O O O O O Pm O Pm O O O Pm O Pm O Pm Pm O Pm Pm O O O O Pm Pm Pm O O", "tags": "010100010111011111010101011000001110111100011011101101011010000110011010122222112222222112211212121211111112222112212221112122121212211111221111111111111111111111111111111111", "positions_angstrom": [[0.085, 1.847, 6.349], [1.042, 8.145, 9.416], [5.733, 1.923, 9.012], [2.175, 3.87, 11.962], [9.48, 2.924, 5.718], [9.494, 8.159, 6.289], [8.336, 3.964, 6.345], [3.891, 7.596, 14.027], [6.788, 7.422, 6.059], [3.643, 4.095, 11.304], [6.99, 1.732, 9.957], [4.603, 2.199, 13.38], [6.843, 3.628, 5.77], [3.946, 5.639, 11.018], [4.706, 7.062, 11.195], [10.251, 5.474, 14.956], [5.24, 0.795, 12.807], [6.233, 6.774, 11.622], [8.656, 5.58, 6.24], [6.673, 9.108, 12.647], [0.212, 9.227, 6.64], [8.527, 4.092, 11.128], [4.4, 2.756, 8.616], [0.889, 6.321, 18.026], [8.275, 7.118, 6.721], [8.797, 6.944, 9.77], [1.115, 8.984, 10.788], [4.267, 8.167, 5.278], [3.259, 9.254, 6.028], [3.869, 7.798, 8.396], [1.657, 8.867, 5.917], [5.261, 3.991, 6.031], [8.812, 4.083, 12.654], [8.326, 5.538, 10.37], [2.243, 7.587, 14.104], [4.216, 2.88, 5.406], [3.966, 7.951, 12.322], [6.674, 0.172, 12.33], [10.523, 9.791, 14.965], [3.63, 3.292, 9.899], [1.594, 2.156, 5.8], [10.28, 0.24, 6.153], [2.362, 7.375, 8.824], [4.708, 7.874, 9.777], [4.658, 6.281, 14.398], [8.092, 7.309, 8.341], [8.448, 1.401, 9.266], [2.99, 1.84, 13.451], [0.983, 1.381, 12.01], [3.715, 9.208, 7.598], [0.426, 4.079, 15.37], [8.43, 8.088, 10.924], [5.203, 6.975, 5.957], [7.229, 3.12, 10.75], [8.313, 3.641, 7.925], [8.258, 7.163, 13.421], [7.394, 7.722, 12.229], [0.012, 2.103, 7.95], [10.406, 6.969, 9.578], [4.516, 6.73, 7.396], [3.172, 1.799, 6.077], [5.078, 5.465, 5.331], [3.427, 1.845, 7.688], [9.789, 3.204, 16.088], [9.761, 3.446, 10.183], [3.462, 0.288, 5.52], [4.916, 3.97, 7.643], [5.247, 2.451, 14.79], [6.699, 0.342, 10.716], [9.313, 2.744, 8.819], [1.618, 2.605, 12.837], [0.502, 9.185, 8.258], [6.261, 10.208, 20.788], [5.004, 4.547, 23.577], [2.527, 2.792, 25.334], [5.336, 6.297, 25.388], [10.586, 2.789, 25.389], [2.527, 6.294, 25.335], [3.611, 4.53, 19.623], [2.066, 4.647, 18.107], [3.893, 9.794, 23.862], [7.776, 9.795, 25.333], [6.481, 8.043, 24.963], [1.23, 4.539, 24.964], [5.004, 1.045, 23.578], [2.476, 8.044, 23.376], [1.229, 8.04, 24.963], [5.591, 8.076, 19.349], [8.744, 1.301, 19.463], [1.232, 1.04, 24.964], [9.144, 9.792, 23.861], [0.941, 4.841, 20.125], [8.903, 4.329, 19.707], [10.256, 1.041, 23.576], [4.792, 2.665, 19.276], [7.726, 8.04, 23.376], [8.757, 5.961, 17.747], [2.527, 9.792, 25.334], [0.603, 7.665, 20.444], [7.778, 6.295, 25.336], [5.625, 0.937, 18.508], [3.716, 9.765, 21.592], [7.611, 4.519, 21.268], [5.986, 6.435, 17.109], [7.384, 1.662, 16.485], [2.384, 8.105, 21.264], [2.528, 4.423, 21.331], [3.892, 6.296, 23.862], [6.479, 1.043, 24.964], [5.335, 9.793, 25.388], [7.774, 2.792, 25.333], [4.602, 9.835, 19.508], [10.318, 9.55, 20.142], [10.587, 6.29, 25.386], [2.476, 4.543, 23.378], [9.526, 0.455, 15.352], [9.143, 2.79, 23.862], [9.143, 6.291, 23.861], [5.333, 2.796, 25.39], [8.888, 9.934, 21.618], [3.731, 2.769, 21.682], [1.189, 9.768, 21.648], [10.254, 4.539, 23.578], [8.904, 2.768, 21.765], [3.893, 2.795, 23.861], [7.726, 1.042, 23.377], [3.484, 6.053, 17.501], [6.478, 4.544, 24.965], [10.34, 2.82, 20.138], [7.723, 4.544, 23.378], [8.827, 6.192, 21.59], [2.476, 1.045, 23.377], [10.254, 8.042, 23.574], [9.864, 6.297, 19.39], [10.147, 8.294, 15.493], [3.322, 6.31, 21.725], [7.599, 1.108, 21.144], [6.313, 5.807, 20.524], [5.005, 8.045, 23.575], [10.586, 9.79, 25.388], [2.254, 1.013, 21.343], [3.001, 8.402, 19.403], [5.126, 6.174, 18.812], [6.462, 2.802, 20.673], [5.45, 0.196, 16.245], [10.611, 9.509, 13.293], [1.847, 4.272, 16.07], [5.816, 4.112, 18.238], [4.236, 9.088, 14.592], [7.209, 4.495, 15.578], [8.009, 3.722, 17.624], [3.66, 9.963, 17.488], [8.213, 2.63, 14.555], [1.204, 2.785, 21.602], [0.691, 3.152, 13.993], [0.743, 3.037, 18.328], [2.07, 8.143, 17.243], [0.758, 0.963, 19.912], [7.245, 8.042, 21.014], [3.526, 2.896, 17.6], [8.581, 10.443, 17.408], [7.828, 6.901, 15.968], [3.344, 1.113, 19.651], [2.494, 9.902, 13.214], [4.913, 4.61, 16.019], [1.578, 10.194, 15.313], [8.037, 0.872, 12.806], [10.924, 9.685, 18.075], [8.85, 8.242, 19.396], [1.912, 1.117, 17.742], [10.58, 7.009, 13.563], [9.859, 10.505, 11.433], [7.067, 9.175, 16.441], [4.729, 3.408, 12.301]]}, "notes_on_the_results": {"known_limit": "Where our DFT code holds a lanthanide's 4f shell in the core, it uses pslibrary's PAW files with an added f projector. That projector was set by agreement with VASP, so a repeat in VASP isn't wholly independent. "}, "run_times": ["melt and quench of 2 cells with the learned potential PET-MAD, 64 runs (174 atoms): 4,081 to 6,000 s each on 4 vCPUs (AMD EPYC).", "r²SCAN relaxation in our DFT code, 128 runs (174 atoms): 169 to 997 s each on 16 vCPUs (AMD EPYC, Intel Xeon).", "HSE06 single point in our DFT code, 4 runs (174 atoms): 548 to 1,548 s each on 16 vCPUs (AMD EPYC, Intel Xeon)."]}